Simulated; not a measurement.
{"formula": "MgZn7O8", "space_group": "P3m1", "property": "barrier to an ion's migration", "of": {"ion": "Mg", "charge": 2, "mechanism": "vacancy", "path": "the easiest"}, "method": {"name": "a search for hops in the learned potential PET-MAD, which gave no path to be calculated in r²SCAN", "program": "UPET 0.3.1 and ASE 3.30", "known_error": "For doubly charged ions in crystals without moments we have compared only four barriers with measurements, which plain r²SCAN missed by 0.1 to 0.3 eV, three of them too low."}, "notes": ["The search ran in the learned potential PET-MAD, in a supercell of 48 atoms that repeats every 8.3 Å, with the crystal's lattice held. The potential has no notion of charge.", "Every barrier, place, length and energy here, but the perfect crystal's, comes from structures that the learned potential relaxed and DFT didn't.", "Within one search, any second potential only recalculates the energies, with no atom moved, and its figures aren't given here.", "The remaining notes are on the crystal's structure and ground state.", "The gap of an oxide of Zn, Cd, In or tetravalent Sn in r²SCAN is often half the real one."], "structure": {"cell": {"a": 6.478, "c": 5.199}, "sites": [["Mg", "1a", 0, 0, 0], ["Zn", "1b", "1/3", "2/3", 0.4987], ["Zn", "3d", 0.5007, 0.4993, 0.998], ["Zn", "3d", 0.8332, 0.1668, 0.5005], ["O", "1a", 0, 0, 0.3792], ["O", "1b", "1/3", "2/3", 0.8799], ["O", "3d", 0.5001, 0.4999, 0.3796], ["O", "3d", 0.8342, 0.1658, 0.8809]], "relaxed_in": "r²SCAN", "starting_structure": "a calculated one from the Materials Project"}, "values": {"barrier_eV": null}, "ground_state": {"method": "r²SCAN", "program": "dft", "energy_above_hull_meV_per_atom": 12, "magnetic_order": "none"}, "notes_on_the_results": {"notes": ["No barrier is given, since the search in the learned potential found no path through the crystal among the hops of up to 5.8 Å that it screened. It dropped 1 of those, for lying over about 5 eV halfway or for sliding to another resting place. Longer hops weren't tried."]}, "run_times": {"this_property": ["The learned potential PET-MAD, relaxations and nudged elastic bands for a vacancy's hops, then single points of the smaller cell in PET-OMat (47 atoms, minima and saddles relaxed again with 191 atoms): 45 s on 16 vCPUs (Intel Xeon)."]}}